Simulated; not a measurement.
{"formula": "Ca2SnVO6", "space_group": "P2_1/c", "property": "electronic permittivity and Born charges", "method": {"name": "HSE06 perturbation theory, with the ions held, on the structure from r²SCAN+U (U = 1 eV on V), in its magnetic order", "program": "dft", "known_error": "In our tests of HSE06 on 15 magnetic insulators, beside four in which it gave no value or didn't finish, the electronic permittivity was typically 6% from the measured one, and no crystal's mean error was much over 10%, except in two compounds of Eu, whose values were 20 and 51% too high."}, "notes": ["The indices and the reflectance, at normal incidence, hold well below the gap and above the vibrations, and the polarisability is by Clausius and Mossotti's relation. A single permittivity is a mean over directions, and the single index and the reflectance follow from the mean electronic permittivity. The principal indices are listed lowest first, and the birefringence is their spread.", "Tensors have x along a and y in the plane of a and b, and a Born tensor is that of the atom at its site's listed position, with a row for each direction of the field. An element's sites are numbered in the structure's order.", "The structure's stability wasn't tested in HSE06.", "The values leave out spin–orbit coupling.", "The remaining notes are on the crystal's structure and ground state.", "r²SCAN+U can choose the wrong magnetic order, or give one to a crystal that really has none.", "A U can give moments to a compound with one d electron that really has none, as it does the metal SrVO₃, and VO₂, whose ions really pair."], "caution": "Some of these results are doubtful; see the notes after them.", "values": {"electronic_permittivity": 4.46, "refractive_index": 2.11, "principal_refractive_indices": [2.082, 2.123, 2.133], "birefringence": 0.051, "reflectance_below_the_gap": 0.128, "electronic_polarisability_Å3_per_formula_unit": 14.8, "electronic_permittivity_tensor": [[4.54, 0, -0.04], [0, 4.51, 0], [-0.04, 0, 4.34]], "born_charges_e": [{"site": "Ca", "mean": 2.42, "tensor": [[2.49, -0.21, -0.07], [-0.07, 2.39, 0.03], [0.02, 0.07, 2.36]]}, {"site": "Sn", "mean": 4.94, "tensor": [[4.96, -0.7, 0.61], [0.1, 5.1, 0.03], [-0.5, 0.25, 4.78]]}, {"site": "V", "mean": 5.56, "tensor": [[5.92, 0.22, -0.69], [0.86, 5.67, -0.21], [0.29, -0.23, 5.08]]}, {"site": "O1", "mean": -2.47, "tensor": [[-1.97, -0.05, -0.3], [-0.19, -1.73, 0.15], [-0.32, 0.1, -3.72]]}, {"site": "O2", "mean": -2.72, "tensor": [[-3.4, 1.26, 0.22], [1.37, -2.95, -0.16], [0.18, -0.08, -1.81]]}, {"site": "O3", "mean": -2.48, "tensor": [[-2.56, -0.89, 0.19], [-0.94, -3.11, 0.28], [0.22, 0.21, -1.77]]}]}, "structure": {"cell": {"a": 5.383, "b": 5.553, "c": 9.403, "beta": 124.38}, "sites": [["Ca", "4e", 0.262, 0.0508, 0.7504], ["Sn", "2a", 0, 0, 0], ["V", "2d", 0.5, 0, 0.5], ["O", "4e", 0.1638, 0.0303, 0.255], ["O", "4e", 0.2622, 0.6936, 0.0438], ["O", "4e", 0.3528, 0.2092, 0.0506]], "relaxed_in": "r²SCAN+U (U = 1 eV on V)", "starting_structure": "a calculated one from the Alexandria database"}, "ground_state": {"method": "r²SCAN+U", "program": "dft", "energy_above_hull_meV_per_atom": 28, "magnetic_order": "ferromagnetic"}, "notes_on_the_results": {"notes": ["Where the gap without exact exchange is narrow or closed, as it is here, HSE06's electronic permittivity can be far off."]}, "run_times": {"this_property": ["HSE06 single point (20 atoms, 36 k-points, spin-polarised): 5.4 min on 16 vCPUs (Intel Xeon).", "HSE06 DFPT permittivity and Born charges with their ground state (20 atoms, 36 k-points, further k-points of its own for the field's response, spin-polarised): 16 min on 32 vCPUs (Intel Xeon).", "Together these used 9.9 vCPU-hours."]}}